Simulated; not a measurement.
{"formula": "Ba3CaNb2O9", "space_group": "P-3m1", "property": "surface energy and band edges", "of": {"face": "(1 0 -1 0)", "termination": "half a plane of BaCaO, with 2 O at 0.91 Å beneath it as cut"}, "method": {"name": "r²SCAN on a slab, with HSE06 for the band edges that are marked so", "program": "dft", "known_error": "In our tests on ten faces, ionisation energies were on average 0.4 eV off in HSE06 and 0.8 in r²SCAN, and up to 1.1 and 1.7 too low (MgO), and seven faces' affinities 0.3 and 0.4 eV off on average, and up to 0.9 and 1.2; the surface energy is untested."}, "notes": ["The band edges are the crystal's own, and leave out the face's states in the gap.", "The cut leaves half of one plane on each side, and a face that ends in a whole plane can have very different values.", "The cut breaks 25.5 Ba–O (2.92 to 2.96 Å), 6.9 Ca–O (2.27 Å) and 2.3 Nb–O (2.11 Å) bonds per nm², for the two new faces together.", "The slab is bare and stoichiometric. A learned potential (PET-OMat) chose its cut and starting positions, from which r²SCAN relaxed it, with its middle held. A reconstruction may have been missed.", "The remaining notes are on the crystal's structure and ground state.", "In a wide-gap oxide of Ti, V, Nb, Ta, Mo or W, the gap in r²SCAN is typically 0 to 15% below the measured edge of absorption, by our tests."], "caution": "Some of these results are doubtful; see the notes after them.", "structure": {"cell": {"a": 5.913, "c": 7.303}, "sites": [["Ba", "1a", 0, 0, 0], ["Ba", "2d", "1/3", "2/3", 0.3271], ["Ca", "1b", 0, 0, 0.5], ["Nb", "2d", "1/3", "2/3", 0.8295], ["O", "3e", 0.5, 0, 0], ["O", "6i", 0.177, 0.823, 0.6867]], "relaxed_in": "r²SCAN", "starting_structure": "a calculated one from the Materials Project", "slab": {"atoms": 90, "thickness_A": 15.4, "surface_cell": {"a": 7.3, "b": 11.83, "gamma": 90.0}}}, "values": {"surface_energy_J_per_m2": 1.07, "ionisation_energy_eV": 4.27, "electron_affinity_eV": 0.96, "ionisation_energy_hse06_eV": 4.96, "electron_affinity_hse06_eV": 0.66, "gap_at_face_eV": 3.19, "filled_surface_states_above_valence_top_eV": 0.13, "tensile_surface_stress_averaged_over_directions_N_per_m": 0.6, "outer_atoms_move_out_from_slab_middle_A": {"O": -0.4, "Ba": -0.25, "Ca": -0.16}}, "ground_state": {"method": "r²SCAN", "program": "dft", "energy_above_hull_meV_per_atom": 0, "magnetic_order": "none"}, "notes_on_the_results": {"notes": ["Relaxing moves O atoms by up to 2.3 Å, so the values are of a face that has rearranged, and may no longer end as it was cut."]}, "run_times": {"this_property": ["The learned potential PET-OMat, first guess at the structure, which DFT may not use (15 atoms): 8 s on 4 vCPUs (Intel Xeon).", "The learned potential PET-OMat, screening and relaxations of candidate slabs, 3 runs (at most 128 atoms): from 2.5 min (1 face) to 15 min (12 faces) on 16 vCPUs, summing to 21 min.", "r²SCAN relaxation in a fixed cell (60 atoms, 6 k-points, cell with vacuum, 7 steps): 2.1 min on 4 vCPUs (Intel Xeon 6975P-C).", "r²SCAN relaxation in a fixed cell, 5 runs (6 k-points, cell with vacuum): from 20 s (60 atoms, 8 steps) to 79 s (90 atoms, 9 steps) on 16 vCPUs, summing to 4.5 min.", "r²SCAN single point, 5 runs: from 9 s (15 atoms, 72 k-points) to 67 s (60 atoms, 3 k-points, cell with vacuum) on 4 vCPUs, summing to 3.4 min.", "r²SCAN single point, 7 runs (cell with vacuum): from 15 s (60 atoms, 8 k-points) to 68 s (90 atoms, 8 k-points) on 16 vCPUs, summing to 3.6 min.", "r²SCAN single point with band energies, 3 runs (90 atoms, cell with vacuum): from 74 s to 1.8 min (both of those: 8 k-points, bands at 18 k-points) on 16 vCPUs, summing to 4.3 min.", "r²SCAN single point with band energies (15 atoms, 36 k-points, bands at 1 k-point): 5 s on 4 vCPUs (AMD EPYC).", "HSE06 single point with band energies (15 atoms, 36 k-points, bands at 1 k-point): 15 s on 16 vCPUs (Intel Xeon).", "HSE06 single point, 3 runs (60 atoms, cell with vacuum): from 57 s (3 k-points) to 1.8 min (6 k-points) on 16 vCPUs (AMD EPYC), summing to 3.9 min.", "Together these used 10 vCPU-hours.", "These runs were for 3 cuts of its faces together."]}}